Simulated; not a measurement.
{"formula": "Mg2AgAu4In", "space_group": "R-3m", "property": "Bader charges", "method": {"name": "r²SCAN, with Bader's analysis of the density", "program": "our DFT code", "known_error": "In our tests on over 100 crystals, our DFT code's and VASP's mean charges of an element differed by 0.01 e in the median, and by about 0.3 e at most, in perchlorates, where our DFT code's match a calculation with all the electrons."}, "notes": ["Sites are numbered by element in the order of the structure's list, and are given only where an element's atoms differ by 0.05 e or more.", "A Bader charge is not an oxidation state: in a salt it's usually smaller, and in an alloy it also counts how the atoms share the space.", "Our own script averages the atoms' charges, and gives any maximum of the density on a bond between two like atoms of a non-metal or metalloid to those atoms.", "Electrons between the atoms, as in an electride, count as an atom's unless the density has a maximum there.", "The values leave out spin–orbit coupling."], "values": {"mean_charges_e": {"Mg": 1.64, "Ag": 0.07, "Au": -1.0, "In": 0.67}, "charges_of_unlike_sites_e": {"Au1": -1.03, "Au2": -0.97}, "mean_basin_volumes_Å3": {"Mg": 5.8, "Ag": 16.9, "Au": 24.7, "In": 16.8}}, "structure": {"cell": {"a": 4.663, "c": 22.957}, "sites": [["Mg", "6c", 0, 0, 0.2538], ["Ag", "3a", 0, 0, 0], ["Au", "6c", 0, 0, 0.1248], ["Au", "6c", 0, 0, 0.3755], ["In", "3b", 0, 0, 0.5]], "relaxed_in": "r²SCAN", "starting_structure": "a calculated one from the Alexandria database"}, "ground_state": {"method": "r²SCAN", "program": "our DFT code", "energy_above_hull_meV_per_atom": 20, "magnetic_order": "none"}, "run_times": {"this_property": ["Our DFT code, r²SCAN single point with Bader charges (8 atoms, 784 k-points): 26 s on 4 vCPUs (AMD EPYC)."]}}